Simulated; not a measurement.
{"formula": "ThRu2", "space_group": "Fd-3m", "property": "optical response and colour of a metal", "method": {"name": "r²SCAN", "program": "dft", "known_error": "In our tests on 21 metals, its reflectance near 633 nm missed the measured one by 4 percentage points in the median, but by 19 to 28 in copper, TiN and AuAl₂, and in an earlier test by 38 in VN."}, "notes": ["The spectrum is that of independent particles, without local fields or spin–orbit coupling. The free electrons' damping isn't calculated, but taken as 0.1 eV. The transitions between bands are smeared by 0.1 eV, and their lifetimes, which would smooth peaks and dips, are left out.", "A reflectance is a flat surface's at normal incidence, and the colour is that of its mirror reflection in daylight. They and ε are means over polarisations. The film is free-standing and has that mean ε, and the sunlight is AM1.5G. The sphere is far smaller than the wavelength, and a value for a range is a mean over photon energy. The dip is the lowest clear local minimum from 390 to 750 nm, and its place is only rough.", "These are the figures of the magnetic order that is given, and can change much with that order. The plasma energy and colour can be far off if the moments are false. Its magnetic order, with its orbitals, has less symmetry than the structure, and so adds to any difference between polarisations. Domains, or warmth, would average that part out.", "The lowest plasmon is taken as the first energy at which ε₁ rises through zero with an ε₂ under 2, or under 5 if that zero is sharp. The strongest peak of energy loss can lie far higher. Over 8 eV ε₁ often grazes zero, so the plasmon can be many eV wide, and another zero could have counted. Its energy hasn't been tested against measurement.", "The remaining notes are on the crystal's structure and ground state.", "The magnetic orders were compared without spin–orbit coupling, which is strong on Ru, and can change which is lowest."], "caution": "The crystal's structure or ground state is in some doubt; see the notes after the results.", "structure": {"origin_choice": 2, "cell": {"a": 7.638}, "sites": [["Th", "8a", 0.125, 0.125, 0.125], ["Ru", "16d", 0.5, 0.5, 0.5]], "relaxed_in": "r²SCAN", "starting_structure": "a measured one from the Crystallography Open Database"}, "values": {"unscreened_plasma_energy_of_free_electrons_eV": 2.56, "lowest_plasmon_eV": 11.04, "interband_onset_eV": null, "reflectance_percent": {"450 nm": 58, "550 nm": 59, "633 nm": 60, "650 nm": 60}, "permittivity_at_633_nm": {"ε1": -1.9, "ε2": 27}, "dip_in_reflectance": {"wavelength_nm": 410, "reflectance_percent": 56}, "interband_ε2": {"0.5 eV": 122, "0.75 eV": 113, "1 eV": 82, "1.25 eV": 79, "1.5 eV": 36, "2 eV": 28, "3 eV": 22, "5 eV": 12}, "plasmonic_quality_−ε1/ε2_at_633_nm": 0.07, "colour_CIELAB": {"L*": 81, "a*": 1, "b*": 1, "C*": 2}, "sunlight_absorbed_by_an_opaque_piece_percent": 33, "daylight_through_a_10_nm_film_percent": 16, "absorption_of_a_small_sphere_in_water_um2_per_um3": {"400 to 700 nm": 10, "700 to 1350 nm": 2.9}, "mean_interband_ε2_from_800_to_2500_nm": 86}, "ground_state": {"method": "r²SCAN", "program": "dft", "energy_above_hull_meV_per_atom": 59, "magnetic_order": "ferrimagnetic", "kind_of_order_is_decided_in_this_method": false}, "notes_on_the_results": {"notes": ["The mean ε₁ first rises through zero at 0.27 eV, but with an ε₂ of 206 that is too damped to count as a plasmon. The lowest zero that is sharp, or has little loss, is the plasmon at 11.04 eV.", "The mean ε₂ of the transitions between bands is already over 1 at 0.3 eV, the lowest energy that is looked at, so no onset is given. A clear window, in which it stays under 1 just above the plasmon, is looked for only where the plasmon lies under 5 eV.", "The absorption of a small sphere of it in water has no strong, clear peak between 0.5 and 5 eV, but rises to 41 μm² per μm³ by 5 eV. The sphere's plasmon needs ε₁ near −3.5 and a small ε₂.", "From 0.83 eV to 1.01 eV, ε₁ is negative for one polarisation and positive for another, and that is the widest of several such stretches. But to count as hyperbolic it has to be larger in size than ε₂ in both, and no such range is 0.05 eV wide. Within that stretch it comes nearest at 0.93 eV, where ε is −3.0 + 89i at 36° from c and 2.5 + 82i at 55° from c.", "The remaining notes are on the crystal's structure and ground state.", "The magnetic order is undecided, since the lowest states are too close to rank with confidence. DFT often gives a metal weak moments that the real one lacks, so this one's may not be real.", "In its magnetic order, a distortion strains the crystal by up to 0.8%, which is averaged out in the structure that is given."]}, "run_times": {"this_property": ["r²SCAN single point with independent-particle optics (12 atoms, 512 k-points, 153 empty bands, spin-polarised): 37 min on 16 vCPUs (AMD EPYC)."]}}